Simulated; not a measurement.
{"formula": "Li5TcO5", "space_group": "C2/m", "property": "effective masses", "method": {"name": "r²SCAN without spin–orbit coupling or phonons, as the bare bands' conductivity masses, averaged over each edge's carriers at 300 K", "program": "The DFT code and BoltzTraP2 26.3.1", "known_error": "We have no test on magnets or on bands as narrow as its holes', whose masses depend strongly on the functional, and whose real carriers often hop as small polarons."}, "notes": ["A carrier's mass is the harmonic mean over directions.", "The distance to the next band is the least at one k-point, among the states within 0.1 eV of the edge.", "The masses are averaged over magnetic domains.", "The moments are held in their order, which a real crystal may have lost at 300 K. Another order, even of nearly the same energy, can halve or double a heavy mass.", "Values are capped at 50 mₑ. A heavier mass is only rough, and the interpolation's noise can make it far too light.", "The remaining notes are on the crystal's structure and ground state.", "r²SCAN can choose the wrong magnetic order, or give one to a crystal that really has none."], "caution": "Some of these results are doubtful; see the notes after them.", "structure": {"cell": {"a": 9.515, "b": 3.958, "c": 5.7, "beta": 108.63}, "sites": [["Li", "2a", 0, 0, 0], ["Li", "4i", 0.2944, 0, 0.1618], ["Li", "4i", 0.3129, 0, 0.6367], ["Tc", "2c", 0, 0, 0.5], ["O", "2d", 0, 0.5, 0.5], ["O", "4i", 0.1465, 0, 0.3269], ["O", "4i", 0.1557, 0, 0.8178]], "relaxed_in": "r²SCAN", "starting_structure": "a calculated one from the Alexandria database"}, "values": {"electron_mass_mₑ": 2.2, "electron_masses_by_direction_mₑ": {"at 8° from c": 1.1, "at 8° from the normal to the bc plane": 3.5, "along b": 6.2}, "electron_density_of_states_mass_mₑ": 2.5, "effective_density_of_conduction_states_at_300_K_per_cm3": 1e+20, "distance_to_the_next_conduction_band_of_its_spin_eV": 0.8, "hole_mass_mₑ": 4.7, "hole_masses_by_direction_mₑ": {"at 25° from [101]": 1.9, "along b": 11, "at 4° from [10−1]": "over 50"}, "hole_density_of_states_mass_mₑ": 9.9, "effective_density_of_valence_states_at_300_K_per_cm3": 7.9e+20, "distance_to_the_next_valence_band_of_its_spin_eV": 0.11}, "ground_state": {"method": "r²SCAN", "program": "dft", "energy_above_hull_meV_per_atom": 13, "magnetic_order": "antiferromagnetic"}, "notes_on_the_results": {"notes": ["Holes: 1.89 mₑ at 25° from [101], 11.3 along b and 66 at 4° from [10−1], with a harmonic mean of 4.75. Their density-of-states mass, with all bands and valleys, is 9.93 mₑ. At the edge's own wavevector, the next band of its spin lies 0.42 eV lower. Among the states within 0.1 eV of the edge, that vertical distance falls to about 0.11 eV.", "The gap of these bands, 0.26 eV, is well under HSE06's, 1.58, but HSE06 can overstate the gaps of such compounds, so either may be the nearer.", "The real crystal may be a metal, without these band edges.", "The magnetic cell is twice as large as the crystal's primitive cell. That folds the bands, so the next band can be the same one, brought from another wavevector.", "The remaining notes are on the crystal's structure and ground state.", "Against the structure on which the magnetic orders were first compared, the lowest one's relaxation strains the crystal by up to 2.2% and shifts atoms by up to 0.07 Å.", "Without a U, the gap in r²SCAN of a compound with moments on an open d shell can be several times too narrow."]}, "run_times": {"this_property": ["r²SCAN single point with band energies, 5 runs (22 atoms, 210 k-points, spin-polarised): from 16 s (bands at 148 k-points) to 36 s (bands at 296 k-points) on 16 vCPUs, summing to 2.0 min.", "BoltzTraP2, band interpolation and Boltzmann transport (22 atoms, 6 bands, 656 irreducible k-points): 14 s on 4 vCPUs (Intel Xeon).", "Together these used 32 vCPU-minutes."]}}